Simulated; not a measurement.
{"formula": "Tm2Mn3Si5", "space_group": "P4/mnc", "property": "magnetic ground state among collinear orders", "method": {"name": "r²SCAN", "program": "our DFT code", "known_error": "On metals of V to Ni other than oxides and halides in our tests, it told rightly whether a magnet has a net moment or is an antiferromagnet in 82 of 96, made strong magnets' net moments 14% too large on average, and gave moments to 13 of 22 that have no magnetic order. Its competing phases and elements may have used any of our builds. Put on one zero, their energies agreed within 0.13 meV per atom in nine of ten, but about one magnetic run in fifty ended in another state."}, "notes": ["The moments are spins alone, and a site's is that within a sphere whose radius is about 0.4 of its atom's shortest bond.", "A label such as Mn1 counts that element's sites, in the structure's order.", "The polarisation is averaged over about 0.1 eV.", "Moments that are too large can reverse the polarisation's sign, as they do in iron.", "Tm is calculated as trivalent, with its 4f electrons held in the core, so their moment and levels are left out. Its PAW file is pslibrary's, regenerated with an added f projector that was set by agreement with VASP.", "In our tests r²SCAN made most magnetic metals' net moments too large, a few by over half. A weak moment can be several times too large, and even a large one may not be real."], "caution": "Some of these results are doubtful; see the notes after them.", "values": {"magnetic_order_without_4f_moments": "ferrimagnetic", "kind_of_order_is_decided_in_this_method": false, "net_moment_without_4f_moments_μB_per_formula_unit": 1.68, "magnetisation_without_4f_moments_T": 0.13, "site_moments_without_4f_moments_μB": {"Tm": [0.01, -0.01], "Mn1": 1.85, "Mn2": [2.29, -2.33], "Si1": [0.08, -0.08], "Si3": [0.02, -0.09]}, "spin_polarisation_at_fermi_level_percent_without_4f_moments": 12, "list_of_orders": [{"order": "spins opposed in none of the Mn2–Mn2 pairs at 2.67 Å, none of the Mn1–Mn1 pairs at 2.70 Å, half of the Mn1–Mn2 pairs at 4.23 Å and all of the Mn1–Mn1 pairs at 7.42 Å", "energy_meV_per_magnetic_atom": -38}, {"order": "the ground state's order (spins opposed in none of the Mn2–Mn2 pairs at 2.67 Å, none of the Mn1–Mn1 pairs at 2.70 Å, half of the Mn1–Mn2 pairs at 4.23 Å and none of the Mn1–Mn1 pairs at 7.42 Å)", "energy_meV_per_magnetic_atom": -38}, {"order": "spins opposed in none of the Mn2–Mn2 pairs at 2.67 Å, none of the Mn1–Mn1 pairs at 2.70 Å, all of the Mn1–Mn2 pairs at 4.23 Å and none of the Mn1–Mn1 pairs at 7.42 Å", "energy_meV_per_magnetic_atom": -34}, {"order": "parallel spins", "energy_meV_per_magnetic_atom": 0}, {"order": "spins opposed in all of the Mn2–Mn2 pairs at 2.67 Å, none of the Mn1–Mn1 pairs at 2.70 Å, half of the Mn1–Mn2 pairs at 4.23 Å and none of the Mn1–Mn1 pairs at 7.42 Å", "energy_meV_per_magnetic_atom": 60}]}, "structure": {"cell": {"a": 10.527, "c": 5.439}, "sites": [["Tm", "8h", 0.074, 0.24, 0], ["Mn", "4d", 0, 0.5, 0.25], ["Mn", "8h", 0.3613, 0.6181, 0], ["Si", "4e", 0, 0, 0.2252], ["Si", "8g", 0.1757, 0.6757, 0.25], ["Si", "8h", 0.1829, 0.4779, 0]], "relaxed_in": "r²SCAN", "starting_structure": "a calculated one from the Materials Project"}, "ground_state": {"method": "r²SCAN", "program": "our DFT code", "energy_above_hull_meV_per_atom": 0}, "notes_on_the_results": {"notes": ["By their coarse meshes of k-points, the list's energies can be several meV off.", "Learned potentials relaxed some other structures of this formula and put them higher, and DFT didn't calculate them, so one may still be lower.", "The magnetic order is undecided, since the lowest states are too close to rank with confidence. One of them has opposed spins and no net moment, and the values are for another. Spins are parallel out to 3.83 Å, and opposed in half of the Mn1–Mn2 pairs at 4.23 Å and in half at 4.49 Å.", "This is the lowest state found from 54 collinear starts. The list's distances and energies, per Mn, are from rougher runs with fewer k-points, on the structure relaxed from parallel spins. With the two compared states relaxed and with the full k-points, this state lies 50 meV per Mn below parallel spins. The order that is lowest in the list ends 2.7 meV per Mn above this one. The list leaves out further states, from −30 up.", "In its magnetic order, a distortion shifts atoms by up to 0.06 Å, which is averaged out in the structure that is given."]}}